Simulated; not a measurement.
{"material": "amorphous Zn₇₄Al₁₈Sn₈ oxide", "nominal_atomic_percent": {"Al": 8.29, "O": 53.92, "Sn": 3.69, "Zn": 34.1}, "how_its_cells_were_made": "The learned potential PET-MAD-S 1.6 cooled 6 melts of about 100 atoms (starting temperature 3000 to 3500 K) at 65 to 200 K/ps, with its pressure corrected to DFT's, to 45% of their starting temperature, and then to 300 K in a few ps. VASP, in r²SCAN+rVV10 without spin, then relaxed each glass's atoms and volume at 0 K. Springs kept the hot anions from pairing. So fast a quench leaves more disorder than a real glass has, and the composition may really crystallise or unmix.", "cell": "Number 5 of 6. One cell's values scatter about the glass's.", "atoms_in_the_cell": {"Al": 8, "O": 54, "Sn": 4, "Zn": 34}, "structure": {"method": "A learned potential's quench, last relaxed in r²SCAN+rVV10 by our DFT code.", "cubic_cell_side_angstrom": 10.753, "positions_angstrom": {"Al": [[3.0, 7.12, 8.58], [7.28, 8.06, 5.48], [4.07, 5.07, 10.45], [0.27, 1.71, 9.74], [8.48, 6.59, 3.3], [8.44, 2.69, 6.67], [6.62, 4.82, 4.83], [0.11, 8.58, 2.0]], "O": [[9.69, 8.34, 0.68], [2.2, 1.54, 5.17], [8.0, 3.27, 8.27], [8.56, 10.59, 1.54], [2.65, 5.91, 9.81], [1.82, 0.89, 9.36], [0.48, 2.28, 3.35], [5.25, 5.1, 9.13], [0.53, 4.58, 1.18], [9.68, 8.98, 8.66], [7.14, 8.39, 10.07], [3.13, 3.49, 2.75], [4.7, 5.75, 1.21], [1.78, 5.12, 4.39], [4.19, 6.94, 3.75], [6.55, 4.28, 3.16], [10.18, 2.73, 6.55], [7.89, 5.11, 0.13], [3.11, 0.77, 2.13], [7.6, 6.37, 7.96], [9.61, 0.84, 9.29], [3.14, 6.26, 7.05], [7.97, 0.95, 6.87], [6.94, 0.41, 10.15], [1.83, 8.45, 8.49], [5.75, 8.13, 6.38], [8.85, 8.29, 6.22], [5.32, 0.65, 4.95], [7.41, 6.46, 4.72], [9.34, 5.11, 3.02], [3.56, 3.37, 10.74], [1.23, 7.31, 2.5], [7.31, 7.08, 2.05], [3.76, 2.81, 7.5], [4.06, 10.53, 10.39], [0.71, 3.37, 9.25], [5.65, 9.32, 1.88], [8.74, 2.55, 1.62], [0.06, 10.45, 6.07], [5.78, 1.54, 2.15], [7.71, 3.6, 5.41], [10.24, 6.46, 9.56], [3.41, 10.34, 6.94], [1.32, 9.19, 0.65], [1.36, 8.11, 5.37], [0.35, 10.15, 3.0], [10.58, 5.82, 6.85], [8.85, 1.31, 4.13], [5.14, 4.93, 5.67], [0.61, 1.44, 0.78], [9.5, 8.04, 3.34], [4.44, 8.02, 9.0], [7.07, 9.39, 4.33], [3.49, 9.65, 4.04]], "Sn": [[9.94, 1.03, 2.41], [4.87, 0.01, 3.04], [9.42, 7.14, 7.81], [2.28, 0.09, 0.43]], "Zn": [[6.55, 5.13, 1.5], [0.39, 8.32, 9.89], [7.36, 0.45, 5.06], [1.47, 6.25, 5.94], [8.26, 3.21, 3.52], [4.5, 6.75, 5.7], [3.8, 1.42, 6.24], [4.47, 4.55, 7.41], [5.75, 9.62, 10.63], [2.48, 7.98, 3.74], [5.3, 7.44, 2.2], [2.04, 3.26, 4.45], [8.65, 9.82, 10.29], [9.37, 4.32, 1.1], [4.7, 9.6, 5.72], [0.07, 1.49, 5.28], [1.49, 3.04, 1.75], [4.33, 2.58, 1.56], [0.87, 5.22, 10.15], [2.89, 2.54, 9.11], [1.96, 0.24, 3.77], [8.36, 7.05, 0.14], [10.74, 4.12, 7.65], [1.63, 9.49, 6.77], [6.19, 7.53, 8.53], [3.63, 5.24, 3.13], [7.18, 4.78, 9.05], [7.31, 1.34, 1.03], [7.7, 1.52, 8.9], [9.52, 10.55, 7.51], [0.52, 5.58, 2.95], [10.31, 8.87, 4.93], [7.78, 9.11, 2.5], [3.59, 9.78, 8.72]]}}, "density": {"method": "The volume that VASP's r²SCAN+rVV10 gave after the learned potential's quench.", "known_error": "It was 4% from the measured density (root mean square) in 45 oxide glasses and dense films.", "g_per_cm3": 5.05}, "thermal_conductivity": {"method": "Calculated by the harmonic theory of Allen and Feldman, in r²SCAN+rVV10 without spin, by our plane-wave PAW DFT code. That relaxed the cell's atoms again at its volume, to 0.003 eV/Å, and found its force constants by perturbation theory, at 500 eV and Γ. They were interpolated to 4×4×4 wavevectors, with the long-ranged forces of the Born charges. A mode's diffusivity sums its couplings to the others by the heat flux, and we gave that sum's delta function a Gaussian's standard deviation of 1 meV, which is four spacings of the lower half of the modes. The modes have Bose–Einstein statistics, and the structure is frozen at every temperature. Anharmonicity, the long free paths of sound waves, any electrons' heat and a film's interfaces are left out.", "known_error": "It usually reads low, and it failed its check on films. For about 55 bulk oxide glasses at room temperature, it gave a median 0.8 of the measured value, and 0.65 to 1.1 for eight in ten. About a quarter of those were measured as diffusivities, which we multiplied by our own heat capacities. For 19 oxide and nitride films the median was 0.8 too, but that range was 0.5 to 1.6, and it predicted the changes between one laboratory's films no better than assuming none. In–Zn and In–Ga–Zn oxides read 0.45 to 0.75, and no oxide of Hf or Zr could be checked. Other temperatures are nearly unchecked, and the cold values can be much lower still, as Si₃N₄'s was at 100 K.", "at_300_k_w_per_m_k": 0.708, "along_x_y_and_z_at_300_k_w_per_m_k": [0.662, 0.742, 0.721], "by_temperature_w_per_m_k": {"100 K": 0.419, "150 K": 0.538, "200 K": 0.617, "250 K": 0.671, "300 K": 0.708, "400 K": 0.754, "500 K": 0.779, "600 K": 0.794}}, "dielectric_response": {"method": "Perturbation theory in r²SCAN+rVV10 by our DFT code, on a shifted 2×2×2 mesh, with the ions' part from the harmonic modes at Γ. One soft mode can dominate that part in a cell.", "known_error": "These weren't themselves checked against measurements. In 356 oxide cells both constants were a median 2% above those of a method in VASP, whose static constant erred by about 25% against measured oxides. That one was 1.6 to 1.8 times too high for five of nine films with much La or Zr, and only 0.4 to 0.6 of the four highest measured constants, those of Nb₂O₅, SrTa₂O₆, LaLuO₃ and a bismuth borate.", "electronic_dielectric_constant": 3.72, "static_dielectric_constant": 11.4, "mean_born_charges_e": {"Al": 2.66, "O": -1.97, "Sn": 3.66, "Zn": 2.06}}, "notes_on_the_results": {"remarks": ["2 of the 6 melts showed Bragg peaks at first, and ended amorphous only when cooled again, faster."]}, "run_times": ["r²SCAN+rVV10 relaxation, perturbation theory with a field and Allen–Feldman sums in our DFT code (100 atoms): 526 s on 16 vCPUs (AMD EPYC)."]}